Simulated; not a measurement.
{"formula": "Pb3WO6", "space_group": "P2_1/c", "property": "relaxed structure and formation energy", "method": {"name": "r²SCAN+rVV10", "program": "dft", "known_error": "On layered crystals in our tests, it missed measured formation enthalpies by 0.08 eV per atom and volumes by 1.9% on average. Its competing phases and elements may have used any of our builds. Put on one zero, their energies agreed within 0.13 meV per atom in nine of ten, but about one magnetic run in fifty ended in another state."}, "notes": ["The values with spin–orbit coupling rest on a further run, with no atom moved. All the others leave it out. In our tests on four compounds of Pb, formation energies lay 0.12 eV per atom below measured enthalpies on average without the coupling, and 0.03 below with it.", "The hull is built from a list of measured and predicted phases of these elements, in the same method. Most of those were relaxed by a learned potential and then loosely by DFT, which in a few left the potential's cell as it was.", "In our tests the cohesive energies of 22 transition metals missed by 0.4 eV per atom on average, and a compound carries its elements' errors in proportion.", "Without spin–orbit coupling, which lowers free atoms of Tl, Pb, Bi and Po, the cohesive energy is too high.", "A label such as Pb1 counts that element's sites, in the structure's order.", "The formation energy is relative to fcc Pb, bcc W and O₂ molecules.", "A real form can lie above another if it is made at high pressure or temperature. DFT can also misrank two forms, as r²SCAN puts rutile above anatase, and hcp Co above bcc.", "The gap in r²SCAN+rVV10 is typically 20 to 30% too narrow, by our tests.", "With spin–orbit coupling a gap in r²SCAN+rVV10 is usually too narrow, so it needn't be nearer the real one than the gap without."], "caution": "Some of these results are doubtful; see the notes after them.", "values": {"formation_energy_eV_per_atom": -1.745, "energy_above_hull_meV_per_atom": 45, "cohesive_energy_eV_per_atom": 5.22, "band_gap_eV": 2.36, "gap_is_direct": false, "least_direct_gap_eV": 2.38, "density_g_per_cm3": 8.82, "volume_Å3_per_atom": 16.96, "magnetic_order": "none", "formation_energy_with_spin_orbit_eV_per_atom": -1.658, "band_gap_with_spin_orbit_eV": 2.25, "least_direct_gap_with_spin_orbit_eV": 2.27, "dimensions_of_bonding": 3, "is_polar": false, "nearest_neighbours_Å": {"W–O": 1.78, "Pb–O": 2.22}, "neighbours": {"Pb1": "4 O (3 at 2.22 to 2.29 and 1 at 2.77 Å) [distorted PbO₃ trigonal pyramid; 1 more O at 3.12 Å]", "Pb2": "6 O at 2.24 to 2.91 Å", "Pb3": "5 O at 2.29 to 2.78 Å [1 more O at 3.13 Å]", "W": "6 O at 1.78 to 2.23 Å [WO₆ octahedron, uneven bonds, angles 74 to 108°]", "O1": "4 Pb at 2.22 to 2.53 Å", "O2": "1 W at 2.04 Å and 3 Pb (1 at 2.24, 1 at 2.29 and 1 at 2.78 Å)", "O3": "1 W at 1.86 Å and 2 Pb at 2.30 and 2.77 Å", "O4 and O6": "1 W at 1.78 to 1.86 Å and 2 Pb at 2.42 to 2.76 Å", "O5": "2 W at 1.93 and 2.23 Å and 2 Pb at 2.29 and 2.91 Å"}, "shortest_distances_of_other_pairs_Å": {"W–W": 3.33, "Pb–Pb": 3.45, "Pb–W": 3.55}, "lowest_mixture_of_other_formulas": [{"formula": "Pb5WO8", "space_group": "P2_1/c", "share_of_atoms": 0.7, "formation_energy_eV_per_atom": -1.639, "structure_is_from": "OQMD"}, {"formula": "PbWO4", "space_group": "I4_1/a", "share_of_atoms": 0.3, "formation_energy_eV_per_atom": -2.109, "structure_is_from": "the Materials Project"}], "energy_above_that_mixture_meV_per_atom": 35}, "structure": {"cell": {"a": 7.912, "b": 8.583, "c": 10.009, "beta": 93.29}, "sites": [["Pb", "4e", -0.0054, 0.2007, 0.502], ["Pb", "4e", 0.2278, 0.5045, 0.7374], ["Pb", "4e", 0.2874, -0.0345, 0.7867], ["W", "4e", 0.4907, 0.6932, 0.0107], ["O", "4e", 0.0434, -0.0042, 0.6412], ["O", "4e", 0.2629, 0.6745, 0.9069], ["O", "4e", 0.3052, 0.1889, 0.3879], ["O", "4e", 0.3571, 0.7533, 0.1483], ["O", "4e", 0.448, 0.0328, 0.6124], ["O", "4e", 0.5433, 0.6366, 0.4211]], "relaxed_in": "r²SCAN+rVV10", "before_relaxation": {"source": "a calculated one from the Materials Project", "space_group": "P2_1/c", "cell": {"a": 8.087, "b": 9.582, "c": 9.715, "beta": 92.53}, "sites": [["Pb", "4e", 0.0034, 0.177, 0.4877], ["Pb", "4e", 0.2526, 0.5334, 0.7364], ["Pb", "4e", 0.2808, 0.0079, 0.7993], ["W", "4e", 0.4728, 0.674, 0.038], ["O", "4e", 0.0318, 0.0088, 0.6598], ["O", "4e", 0.2541, 0.6454, 0.936], ["O", "4e", 0.3177, 0.1644, 0.3622], ["O", "4e", 0.339, 0.7007, 0.1919], ["O", "4e", 0.4515, 0.0545, 0.6172], ["O", "4e", 0.4978, 0.6492, 0.4824]]}}, "notes_on_the_results": {"notes": ["DFT reaches this structure both by itself and after a learned potential has taken the relaxation's first steps. No distortion of lower symmetry was looked for, except any that an order of spins or orbitals brings, so the crystal may be unstable against one.", "The crystal's relaxation moved far from the starting structure.", "Through its 4 O, Pb1 shares edges with 3 Pb, and corners with 3 Pb (Pb–O–Pb 100 to 125°) and 2 W. Through its 6 O, Pb2 shares edges with 4 Pb and 2 W, and corners with 1 Pb (Pb–O–Pb 113°) and 2 W. Through its 5 O, Pb3 shares edges with 2 Pb and 2 W, and corners with 4 Pb (Pb–O–Pb 100 to 125°) and 1 W. Through its 6 O, W shares edges with 4 Pb and 1 W, and corners with 5 Pb.", "The crystal's strongest bonds, judged by their lengths, formed chains before its relaxation, and now form a three-dimensional network. A bond that joins them, Pb–O, has shortened from 2.87 to 2.52 Å.", "The crystal lies 45 meV per atom above another structure of this formula, one built by analogy with a form of Pb₃UO₆, in space group Pna2_1. That structure has a formation energy of −1.790 eV per atom and 15.7 Å³ per atom, and is listed with 80 atoms in its primitive cell. On its own mesh of k-points, that structure's gap is 2.3 eV in r²SCAN+rVV10.", "The relaxed crystal is itself among the listed phases, one from the Materials Project, and the Materials Project or the COD lists a sample in its space group.", "No moments survive from a start with parallel spins.", "The band gap is indirect, from Γ to a point near k = (0.16, 0, −0.02). At their nearest, the two edges' k-points lie 0.13 Å⁻¹ apart. The least direct gap lies at a point near k = (0.09, 0, 0.04). Here k is in the reciprocal axes of the conventional cell.", "Its band edges weren't searched for again with spin–orbit coupling, so its gap with that may be too wide."]}, "run_times": {"relaxation_and_ground_state": ["The learned potential PET-MAD, first guess at the structure, which DFT may not use (40 atoms): 16 s on 4 vCPUs (AMD EPYC).", "r²SCAN+rVV10 single point, 4 runs (40 atoms): from 8 s (12 k-points) to 27 s (60 k-points) on 16 vCPUs (AMD EPYC), summing to 76 s.", "r²SCAN+rVV10 relaxation, 3 runs (40 atoms): from 13 s (12 k-points, 2 steps) to 26 s (12 k-points, 10 steps) on 16 vCPUs (AMD EPYC), summing to 65 s.", "r²SCAN+rVV10 single point with band energies, 4 runs (40 atoms, 3×3×3 k-mesh): from 15 s (bands at 6 k-points) to 38 s (bands at 68 k-points) on 16 vCPUs (AMD EPYC), summing to 85 s.", "r²SCAN+rVV10+SOC single point with band energies (40 atoms, 12 k-points, bands at 17 k-points): 45 s on 16 vCPUs (AMD EPYC).", "Together these used 73 vCPU-minutes."]}}